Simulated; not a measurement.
{"material": "amorphous B₅₁P₂₁Zr₁₈Li₁₀ oxide", "family": "silicate glasses and oxynitrides", "design": {"base": "B", "second": "Li", "second_percent": 10, "third": "P", "third_percent": 21, "fourth": "Zr", "fourth_percent": 18, "nitrogen": 0}, "nominal_atomic_percent": {"B": 18.89, "Li": 3.7, "O": 62.96, "P": 7.78, "Zr": 6.67}, "method": "One cell of this glass, which learned potentials quenched from the melt and DFT then relaxed. One cell's values scatter about the glass's. Springs kept the hot anions from pairing. So fast a quench leaves more disorder than a real glass has, and the composition may really crystallise or unmix. VASP then calculated the cells in r²SCAN+rVV10 at one k-point, without spin. A cell counts as relaxed if no force is over 0.15 eV/Å. A learned potential proposes how the ions follow a strain or a field, and directions in which it slides are pinned. That can leave one cell's modulus a fifth too high. The moduli are Voigt's averages, an upper bound. Neighbours are counted within 1.32 times the cation's usual distance to its three nearest anions, and their means are over the cations. The mean bond length averages each kind of bond's median. The formation energy is from the elements' crystals and molecules, whose runs had their own cutoff and k-meshes, with no correction. The electrons' responses are plain r²SCAN's. The spectrum is of independent electrons on a finer mesh, with the empty bands raised by HSE06's shift. Tauc's line is fitted where α is 30,000 to 200,000 per cm, and no gap is given where it ends well below the cells' lowest transitions. The index is at 633 nm, from ε∞ in a finite field, with that spectrum's dispersion.", "check_against_measurements": {"summary": "Against measurements on dense films and bulk glasses of oxides and oxynitrides, this method's mean error, and its root-mean-square error in a change, were: density 1% low and 5% (45 cases); Young's modulus 18% low and 21% (29 cases); index 1% high and 3% (34 cases); dielectric constant κ 3% low and 37% (76 cases); Tauc gap 13% low and 23% (31 cases, and 1 with no value). Over amorphous materials of all sorts, they were 1% high and 2% for 50 bond lengths, and 1% high and 13% for 53 coordination numbers. No formation energy or thermal conductivity was compared.", "properties": {"density": {"bar": "met", "least_change_taken_as_resolved": "12%"}, "Young's modulus": {"bar": "missed, with an error in a change of 21% (23% among films), against a bar of 11% and 64% for predicting no change", "least_change_taken_as_resolved": "26%"}, "refractive index": {"bar": "missed, with an error in a change of 4.1% among films, against a bar of 3.5% and 19% for predicting no change", "least_change_taken_as_resolved": "7%"}, "dielectric constant κ": {"bar": "missed, with an error in a change of 37% (45% among films), against a bar of 15% and 90% for predicting no change", "least_change_taken_as_resolved": "57%"}, "Tauc gap": {"bar": "missed, with an error in a change of 23%, against a bar of 9% and 39% for predicting no change", "least_change_taken_as_resolved": "26%"}, "mean bond length": {"bar": "missed, with an error in a change of 2.7% among films, against a bar of 2% and 22% for predicting no change", "least_change_taken_as_resolved": "4%"}, "mean coordination number": {"bar": "missed, with an error in a change of 13% (15% among films), against a bar of 10% and 69% for predicting no change", "least_change_taken_as_resolved": "17%"}}}, "atoms_in_the_cell": {"B": 18, "Li": 4, "O": 61, "P": 8, "Zr": 6}, "density_g_per_cm3": 2.737, "youngs_modulus_gpa": 44.371, "mean_coordination": 4.028, "mean_bond_length_angstrom": 1.711, "formation_energy_ev_per_atom": -2.708, "static_dielectric_constant": 6.638, "refractive_index": 1.627, "tauc_gap_ev": 5.87, "bulk_modulus_gpa": 20.175, "shear_modulus_gpa": 19.573, "electronic_dielectric_constant": 2.602, "hse06_gap_between_levels_at_gamma_ev": 5.88, "failures": [], "structure_from_the_learned_potential": {"cubic_cell_side_angstrom": 10.62, "positions_angstrom": {"B": [[9.35, 9.683, 3.798], [7.663, 6.574, 9.364], [7.036, 4.354, 5.367], [10.549, 0.709, 2.386], [5.886, 0.663, 4.084], [1.902, 9.454, 5.387], [6.438, 2.154, 5.933], [9.978, 8.543, 5.964], [1.069, 2.542, 3.588], [5.073, 2.893, 3.353], [6.29, 6.278, 4.291], [8.624, 3.366, 1.211], [4.179, 4.82, 4.645], [8.832, 8.246, 8.235], [1.763, 4.661, 4.438], [2.695, 0.46, 8.547], [0.878, 1.033, 5.52], [7.961, 5.755, 1.07]], "Li": [[9.052, 7.132, 3.57], [3.81, 7.587, 4.129], [7.069, 9.142, 5.335], [3.03, 2.986, 9.421]], "O": [[1.648, 1.449, 8.65], [8.118, 9.05, 9.148], [0.192, 0.785, 6.728], [6.34, 2.387, 0.308], [8.647, 9.071, 2.826], [0.707, 2.214, 4.889], [8.23, 5.729, 10.308], [10.368, 2.843, 8.069], [5.876, 2.477, 7.154], [6.671, 7.53, 4.125], [3.924, 7.637, 0.173], [7.459, 6.868, 1.606], [6.843, 9.604, 7.087], [4.654, 3.52, 4.498], [5.386, 4.769, 0.175], [3.827, 10.109, 0.776], [7.319, 3.02, 5.306], [3.023, 8.72, 5.525], [9.859, 0.64, 9.101], [3.879, 1.012, 8.88], [4.602, 8.399, 2.419], [0.791, 8.771, 5.846], [6.896, 10.344, 0.947], [6.292, 10.08, 3.749], [9.132, 9.299, 5.103], [9.741, 7.068, 5.534], [9.567, 4.921, 6.782], [3.985, 2.575, 0.393], [4.739, 4.315, 8.332], [6.041, 1.017, 5.402], [8.628, 6.889, 8.411], [1.103, 6.333, 0.995], [4.924, 5.952, 4.42], [2.412, 9.839, 8.165], [2.506, 6.52, 3.078], [0.776, 1.802, 2.49], [7.066, 0.683, 9.095], [5.569, 9.46, 9.294], [5.263, 3.709, 2.276], [1.053, 6.305, 6.985], [1.742, 3.723, 3.43], [2.143, 8.561, 1.691], [9.034, 3.119, 10.502], [6.394, 6.847, 9.252], [10.212, 0.095, 3.574], [9.667, 8.742, 7.346], [0.249, 5.242, 9.635], [6.332, 4.85, 6.476], [7.288, 3.972, 8.546], [3.873, 6.982, 7.788], [10.116, 0.273, 1.185], [7.225, 5.236, 4.373], [2.906, 4.988, 5.11], [0.169, 7.564, 2.916], [2.676, 5.218, 9.966], [8.462, 2.229, 1.909], [8.346, 4.617, 1.73], [5.299, 1.567, 3.213], [1.852, 0.171, 5.092], [0.515, 5.121, 4.847], [1.512, 7.413, 9.392]], "P": [[1.425, 6.082, 10.096], [3.668, 8.674, 1.25], [10.539, 5.864, 6.092], [6.037, 3.92, 7.708], [5.233, 3.384, 0.737], [6.852, 9.836, 8.544], [1.454, 7.211, 2.291], [0.142, 1.378, 8.171]], "Zr": [[6.788, 8.739, 2.28], [2.265, 7.965, 7.435], [8.507, 0.966, 0.274], [9.302, 4.368, 8.817], [5.205, 0.625, 10.361], [4.525, 6.213, 9.46]]}}, "structure_relaxed_by_dft": {"cubic_cell_side_angstrom": 10.655, "positions_angstrom": {"B": [[9.366, 9.711, 3.842], [7.638, 6.568, 9.455], [7.25, 4.599, 5.364], [10.548, 0.717, 2.409], [6.124, 0.772, 4.012], [1.897, 9.536, 5.51], [6.996, 2.293, 5.706], [10.003, 8.56, 5.993], [1.009, 2.563, 3.636], [5.081, 3.012, 3.422], [6.23, 6.474, 4.379], [8.596, 3.366, 1.29], [4.181, 4.922, 4.75], [8.84, 8.258, 8.301], [1.743, 4.655, 4.537], [2.637, 0.417, 8.622], [0.81, 1.077, 5.607], [7.928, 5.752, 1.154]], "Li": [[9.082, 7.092, 3.35], [3.768, 7.724, 4.191], [7.034, 9.315, 5.326], [2.988, 2.931, 9.423]], "O": [[1.585, 1.415, 8.715], [8.066, 9.099, 9.12], [0.087, 0.846, 6.802], [6.293, 2.36, 0.38], [8.626, 9.11, 2.89], [0.612, 2.223, 4.927], [8.108, 5.68, 10.414], [10.414, 2.903, 8.178], [6.204, 2.47, 6.847], [6.515, 7.747, 4.197], [3.975, 7.537, 0.021], [7.479, 6.892, 1.696], [6.819, 9.797, 7.072], [4.745, 3.668, 4.569], [5.299, 4.692, 0.103], [3.84, 10.0, 0.696], [7.725, 3.333, 5.196], [3.033, 8.822, 5.664], [9.8, 0.698, 9.154], [3.829, 0.988, 8.913], [4.602, 8.251, 2.295], [0.787, 8.793, 5.901], [6.873, 10.37, 0.949], [6.12, 10.152, 3.671], [9.165, 9.338, 5.153], [9.809, 7.084, 5.493], [9.531, 5.014, 6.884], [3.93, 2.51, 0.421], [4.873, 4.155, 8.191], [6.946, 1.126, 5.06], [8.701, 6.914, 8.622], [1.717, 6.032, 1.036], [4.888, 6.081, 4.556], [2.331, 9.817, 8.302], [2.274, 6.72, 3.36], [0.707, 1.84, 2.525], [7.028, 0.715, 9.151], [5.561, 9.504, 9.272], [5.152, 3.756, 2.272], [0.998, 6.328, 7.057], [1.731, 3.727, 3.518], [2.169, 8.428, 1.548], [9.01, 3.142, 10.609], [6.383, 6.811, 9.188], [10.278, 0.043, 3.588], [9.672, 8.697, 7.38], [0.19, 5.24, 9.923], [6.516, 4.924, 6.507], [7.378, 3.85, 8.542], [3.84, 6.926, 7.714], [10.078, 0.307, 1.208], [7.261, 5.531, 4.4], [2.889, 5.009, 5.189], [0.007, 7.345, 2.333], [2.656, 5.019, 9.673], [8.415, 2.217, 1.969], [8.318, 4.618, 1.819], [5.333, 1.691, 3.366], [1.81, 0.222, 5.243], [0.479, 5.059, 4.968], [1.546, 7.296, 9.483]], "P": [[1.519, 5.935, 10.128], [3.691, 8.547, 1.117], [10.535, 5.882, 6.148], [6.207, 3.84, 7.6], [5.16, 3.345, 0.754], [6.833, 9.928, 8.534], [1.453, 7.115, 2.19], [0.084, 1.417, 8.249]], "Zr": [[6.749, 8.787, 2.318], [2.231, 7.965, 7.504], [8.466, 0.988, 0.3], [9.328, 4.408, 8.946], [5.172, 0.591, 10.395], [4.534, 6.083, 9.329]]}}, "run_times": ["melt and quench on the learned potential PET-MAD-S 1.6 (with VASP's single points, to correct its pressure), 6 runs (97 to 101 atoms): 6,426 to 9,537 s each on 4 vCPUs (AMD EPYC).", "r²SCAN+rVV10 relaxation in VASP, 6 runs (97 to 101 atoms): 265 to 889 s each on 16 vCPUs (AMD EPYC, Intel Xeon).", "r²SCAN response to a field in VASP, 4 runs (97 to 101 atoms): 746 to 2,139 s each on 16 vCPUs (AMD EPYC, Intel Xeon).", "r²SCAN+rVV10 force constants in VASP, 4 runs (97 to 101 atoms): 485 to 593 s each on 16 vCPUs (AMD EPYC).", "r²SCAN+rVV10 elastic constants in VASP, 6 runs (97 to 101 atoms): 627 to 1,314 s each on 16 vCPUs (AMD EPYC).", "HSE06 levels in VASP, 4 runs (97 to 101 atoms): 131 to 209 s each on 16 vCPUs (AMD EPYC, Intel Xeon).", "r²SCAN optical spectrum in VASP, 4 runs (97 to 101 atoms): 459 to 888 s each on 16 vCPUs (AMD EPYC, Intel Xeon).", "r²SCAN response to a field in VASP (again, by damped steps, as the Born charges had missed their sum rule) (97 atoms): 983 s on 16 vCPUs (Intel Xeon)."]}